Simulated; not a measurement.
{"formula": "Ti3Ga7", "space_group": "C2/m", "property": "electric field gradients and quadrupole couplings", "method": {"name": "r²SCAN", "program": "dft", "known_error": "In our tests on 74 crystals, 83 quadrupole couplings of various elements lay typically 10% from the measured ones, and within 25% four times in five, though small ones can be far off."}, "notes": ["The gradients are for atoms at rest. Vzz is the tensor's principal value of largest size. A coupling is the size of eQVzz/h, for the isotope's tabulated quadrupole moment Q (Stone, IAEA, INDC(NDS)-0833, 2021). A site's number counts its element's sites in the structure's order."], "caution": "Some of these results are doubtful; see the notes after them.", "values": {"sites": {"Ti1": {"Vzz_1e21_V_per_m2": 1.08, "asymmetry": 0.08, "isotope": "49Ti", "quadrupole_coupling_size_MHz": 6.45, "highest_NQR_line_MHz": 1.38}, "Ti2": {"Vzz_1e21_V_per_m2": -0.88, "asymmetry": 0.77, "isotope": "49Ti", "quadrupole_coupling_size_MHz": 5.25, "highest_NQR_line_MHz": 1.05}, "Ga1": {"Vzz_1e21_V_per_m2": 8.34, "asymmetry": 0.59, "Vzz_axis": "along b", "isotope": "69Ga", "quadrupole_coupling_size_MHz": 34.5, "highest_NQR_line_MHz": 18.2}, "Ga2": {"Vzz_1e21_V_per_m2": -6.08, "asymmetry": 0.32, "Vzz_axis": "towards a neighbouring Ti", "isotope": "69Ga", "quadrupole_coupling_size_MHz": 25.1, "highest_NQR_line_MHz": 12.8}, "Ga3": {"Vzz_1e21_V_per_m2": 7.05, "asymmetry": 0.31, "Vzz_axis": "at 81° to its shortest bond (to Ti)", "isotope": "69Ga", "quadrupole_coupling_size_MHz": 29.2, "highest_NQR_line_MHz": 14.8}, "Ga4": {"Vzz_1e21_V_per_m2": 9.32, "asymmetry": 0.06, "Vzz_axis": "at 86° to its shortest bond (to Ti)", "isotope": "69Ga", "quadrupole_coupling_size_MHz": 38.6, "highest_NQR_line_MHz": 19.3}}}, "structure": {"cell": {"a": 14.566, "b": 3.841, "c": 5.579, "beta": 99.11}, "sites": [["Ti", "2a", 0, 0, 0], ["Ti", "4i", 0.1865, 0, 0.5954], ["Ga", "2c", 0, 0, 0.5], ["Ga", "4i", 0.2092, 0, 0.1089], ["Ga", "4i", 0.3917, 0, 0.7101], ["Ga", "4i", 0.4056, 0, 0.2047]], "relaxed_in": "r²SCAN", "starting_structure": "a calculated one from the Alexandria database"}, "ground_state": {"method": "r²SCAN", "program": "dft", "energy_above_hull_meV_per_atom": 16, "magnetic_order": "none"}, "notes_on_the_results": {"notes": ["By Löwdin's projections, Ga1's p orbital along the axis of Vzz holds 0.61 electrons, and the two across it 0.80 each on average; Ga3's p orbital along the axis of Vzz holds 0.63 electrons, and the two across it 0.81 each on average; Ga4's p orbital along the axis of Vzz holds 0.58 electrons, and the two across it 0.78 each on average. These counts move charge from anions to cations, so they compare only between sites with like neighbours, and to about 0.03 electron. In our tests such counts followed large changes of a gradient, but not always those of about 10%.", "At Ti1 and Ti2, a coarser mesh of k-points may change the gradient by up to a quarter, or by 0.04 × 10²¹ V/m² where it is small."]}, "run_times": {"this_property": ["r²SCAN single point with electric field gradients, 2 runs (10 atoms): 23 s (1,200 k-points) and 51 s (2,880 k-points) on 16 vCPUs (AMD EPYC).", "r²SCAN single point (10 atoms, 648 k-points): 19 s on 16 vCPUs (AMD EPYC).", "Together these used 25 vCPU-minutes."]}}